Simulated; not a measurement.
{"formula": "Pd6Pt5In", "space_group": "Cmmm", "property": "orbital make-up of the electronic states", "method": {"name": "r²SCAN, with Löwdin's projections of the states", "program": "our DFT code", "known_error": "In our tests on 61 crystals, our DFT code and VASP agreed within 0.05 eV on a centre and 1 point on a share nine times in ten, but another choice of orbitals often changes a share by 10 to 60% of itself, and typically moves a centre by 0.1 eV, or by 0.3 for an early metal's d and 0.7 for a metal's p."}, "notes": ["Our DFT code projects the states on free atoms' orbitals, made orthogonal by Löwdin's method, and our own script averages over energy, so counts and shares are approximate.", "A shell's centre is the mean energy of the middle 80% of its filled states, over all its element's atoms, and its marks are the means around their 10% and 90% points. Its count includes its share of the bonds, so a formally empty shell has one too.", "Energies are from the Fermi level, and states are counted down to −12 eV, or −17 for In 5s and In 5p. A shell may have gaps between its marks, so its centre is a mean and needn't be a level. Weight in a distant band can pull a mark far out, and the centre too.", "Densities of states are of both spins, and are converged to about 5%, except beside narrow peaks and in dips. Those at the Fermi level are averaged over about 0.1 eV, so beside a steep edge they take in its tail.", "The rest of the states lies in shells that aren't named, such as most elements' outer s, or in no orbital, as between the atoms. Most metals' empty p shells aren't projected on, so their neighbours' counts and shares take in part of that weight.", "These states are calculated without spin–orbit coupling, which would split In 5p and Pt 5d."], "structure": {"cell": {"a": 3.966, "b": 11.846, "c": 7.849}, "sites": [["Pd", "4k", 0, 0, 0.2507], ["Pd", "8n", 0, 0.3322, 0.2489], ["Pt", "2b", 0.5, 0, 0], ["Pt", "4i", 0, 0.1644, 0], ["Pt", "4j", 0, 0.1677, 0.5], ["In", "2c", 0.5, 0, 0.5]], "relaxed_in": "r²SCAN", "starting_structure": "a calculated one from the Alexandria database"}, "values": {"filled_shells": {"Pd 4d": {"electrons_per_atom": 9.3, "centre_eV": -2.71, "lower_mark_eV": -5.1, "upper_mark_eV": -0.6}, "Pt 5d": {"electrons_per_atom": 9.0, "centre_eV": -2.96, "lower_mark_eV": -5.2, "upper_mark_eV": -0.5}, "In 5s": {"electrons_per_atom": 1.1, "centre_eV": -6.73, "lower_mark_eV": -8.5, "upper_mark_eV": -2.4}, "In 5p": {"electrons_per_atom": 2.0, "centre_eV": -4.07, "lower_mark_eV": -6.5, "upper_mark_eV": -1.4}}, "states_at_the_fermi_level_per_eV_per_atom": 1.23, "mean_states_per_eV_per_atom_in_ranges_from_the_fermi_level": {"−1.5 to 0 eV": 1.51, "−0.3 to 0 eV": 1.56, "0 to 0.3 eV": 0.91, "0 to 1.5 eV": 0.44}, "shares_at_the_fermi_level_percent": {"Pd 4d": 49, "Pt 5d": 45, "In 5p": 1, "In 5s": 1, "the rest": 5}, "states_at_the_fermi_level_per_eV_per_atom_of_its_element": {"Pd 4d": 1.2, "Pt 5d": 1.31, "In 5s": 0.074, "In 5p": 0.15}}, "ground_state": {"method": "r²SCAN", "program": "our DFT code", "energy_above_hull_meV_per_atom": 14, "magnetic_order": "none"}, "notes_on_the_results": {"notes": ["Within 1.5 eV of the Fermi level the density of states, per eV and atom and averaged over about 0.1 eV, is highest (1.89) at −0.35 eV. Within 1.5 eV of the Fermi level it is lowest (0.26) at +1.25 eV."]}, "run_times": {"this_property": ["Our DFT code, r²SCAN single point with density of states (12 atoms, 500 k-points, 2,916-point k-mesh for the density of states): 61 s on 16 vCPUs (AMD EPYC)."]}}